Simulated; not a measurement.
{"formula": "In5Ti2Cl12", "space_group": "C2/m", "property": "Bader charges", "method": {"name": "r²SCAN+U+rVV10 (U = 1.4 eV on Ti), with Bader's analysis of the density", "program": "our DFT code", "known_error": "In our tests on over 100 crystals, our DFT code's and VASP's mean charges of an element differed by 0.01 e in the median, and by about 0.3 e at most, in perchlorates, where our DFT code's match a calculation with all the electrons."}, "notes": ["Sites are numbered by element in the order of the structure's list, and are given only where an element's atoms differ by 0.05 e or more.", "A Bader charge is not an oxidation state: in a salt it's usually smaller, and in an alloy it also counts how the atoms share the space.", "Our own script averages the atoms' charges, and gives any maximum of the density on a bond between two like atoms of a non-metal or metalloid to those atoms.", "The remaining notes are on the crystal's structure and ground state.", "In our tests on five chlorides and bromides, the gap in r²SCAN with a U was up to 1.5 eV too narrow.", "r²SCAN+U+rVV10 can choose the wrong magnetic order, or give one to a crystal that really has none.", "A U can give moments to a compound with one d electron that really has none, as it does the metal SrVO₃, and VO₂, whose ions really pair."], "caution": "The crystal's structure or ground state is in some doubt; see the notes after the results.", "structure": {"cell": {"a": 15.644, "b": 7.279, "c": 8.769, "beta": 92.74}, "sites": [["In", "2a", 0, 0, 0], ["In", "4i", 0.2879, 0, 0.1954], ["In", "4i", 0.2715, 0, 0.7563], ["Ti", "4h", 0, 0.2593, 0.5], ["Cl", "4i", -0.021, 0, 0.3136], ["Cl", "4i", 0.5145, 0, 0.6984], ["Cl", "8j", 0.1473, 0.2493, 0.4714], ["Cl", "8j", 0.1302, 0.2479, 0.0221]], "relaxed_in": "r²SCAN+U+rVV10 (U = 1.4 eV on Ti)", "starting_structure": "a calculated one from the Alexandria database"}, "values": {"mean_charges_e": {"In": 0.9, "Ti": 1.9, "Cl": -0.69}, "charges_of_unlike_sites_e": {"In1": 1.31, "In2": 0.8, "In3": 0.81}, "mean_basin_volumes_Å3": {"In": 26.8, "Ti": 9.6, "Cl": 28.7}}, "ground_state": {"method": "r²SCAN+U+rVV10", "program": "our DFT code", "energy_above_hull_meV_per_atom": 54, "magnetic_order": "antiferromagnetic"}, "notes_on_the_results": {"notes": ["The remaining notes are on the crystal's structure and ground state.", "The crystal's relaxation moved far from the starting structure."]}, "run_times": {"this_property": ["Our DFT code, r²SCAN+U+rVV10 single point with Bader charges (38 atoms, 120 k-points, spin-polarised): 2.7 min on 32 vCPUs (Intel Xeon)."]}}